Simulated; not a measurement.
{"formula": "Zr5CN4", "space_group": "R-3m", "property": "surface energy and work function", "of": {"face": "(0 0 0 1)", "termination": "half a plane of Zr, with N at 1.33 Å, Zr at 2.63 Å, N at 3.92 Å and Zr at 5.32 Å beneath it as cut"}, "method": {"name": "r²SCAN on a slab", "program": "dft", "known_error": "In our r²SCAN tests, work functions were 0.2 eV too low on average and up to 0.7 (37 faces of 16 crystals), and five elements' mean surface energies within 21% of measurement; compounds' are untested."}, "notes": ["The surface stress is rough: in our test on one face of a metal, it went from 0.8 to 1.9 N/m with the mesh and the thickness.", "The cut leaves half of one plane on each side, and a face that ends in a whole plane can have very different values.", "The cut breaks 54.1 Zr–Zr (3.23 to 3.27 Å) and 32.5 Zr–N (2.31 Å) bonds per nm², for the two new faces together.", "The slab is bare and stoichiometric. A learned potential (PET-OMat) chose its cut and starting positions, from which r²SCAN relaxed it. A reconstruction may have been missed, and no other thickness was tried.", "The remaining notes are on the crystal's structure and ground state.", "Another structure of this formula, one from Alexandria in space group I4/m, lies 13 meV per atom below the crystal."], "structure": {"cell": {"a": 3.266, "c": 39.857}, "sites": [["Zr", "3a", 0, 0, 0], ["Zr", "6c", 0, 0, 0.1998], ["Zr", "6c", 0, 0, 0.3992], ["C", "3b", 0, 0, 0.5], ["N", "6c", 0, 0, 0.0984], ["N", "6c", 0, 0, 0.2999]], "relaxed_in": "r²SCAN", "starting_structure": "a calculated one, made by putting other elements into a structure from the Materials Project or the Crystallography Open Database and relaxing it with the learned potential PET-OMat", "slab": {"atoms": 20, "thickness_A": 13.3, "surface_cell": {"a": 3.27, "b": 5.66, "gamma": 90.0}}}, "values": {"surface_energy_J_per_m2": 2.9, "work_function_eV": 3.84, "tensile_surface_stress_averaged_over_directions_N_per_m": 0.7, "outer_atoms_move_out_from_slab_middle_A": {"Zr": -0.23}}, "ground_state": {"method": "r²SCAN", "program": "dft", "energy_above_hull_meV_per_atom": 16, "magnetic_order": "none"}, "notes_on_the_results": {"notes": ["Another cut of this face gives 2.73 J/m², as the mean of its two sides."]}, "run_times": {"this_property": ["The learned potential PET-OMat, first guess at the structure, which DFT may not use (10 atoms): 8 s on 4 vCPUs (AMD EPYC).", "The learned potential PET-OMat, screening and relaxations of candidate slabs, 3 runs (at most 112 atoms): from 23 s (1 face) to 3.0 min (14 faces) on 16 vCPUs, summing to 4.2 min.", "r²SCAN relaxation in a fixed cell (50 atoms, 36 k-points, cell with vacuum, 6 steps): 4 s on one H100 GPU.", "r²SCAN single point (50 atoms, 68 k-points, cell with vacuum): 68 s on 16 vCPUs (Intel Xeon).", "r²SCAN single point (10 atoms, 1,972 k-points): 4 s on one H100 GPU.", "r²SCAN relaxation in a fixed cell, 4 runs (cell with vacuum): from 11 s (10 atoms, 144 k-points, 5 steps) to 2.4 min (80 atoms, 24 k-points, 7 steps) on 16 vCPUs (AMD EPYC), summing to 4.1 min.", "r²SCAN single point (10 atoms, 289 k-points, cell with vacuum): 17 s on 4 vCPUs (AMD EPYC).", "r²SCAN single point, 7 runs: from 13 s (20 atoms, 170 k-points, cell with vacuum) to 2.0 min (80 atoms, 51 k-points, cell with vacuum) on 16 vCPUs (AMD EPYC), summing to 6.4 min.", "Together these used 4.3 vCPU-hours and 9 s of an H100.", "These runs were for 5 cuts of its faces together."]}}